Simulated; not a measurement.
{"formula": "Tl2RuBr2F4", "space_group": "P-1", "property": "magnetic ground state among collinear orders", "method": {"name": "r²SCAN", "program": "dft", "known_error": "On insulators without a U in our tests, it told rightly whether a magnet has a net moment or is an antiferromagnet in 124 of 135, missed measured ordered moments by 0.4 μB on average, and gave an order to 9 of 22 that really have none. Its competing phases and elements may have used any of our builds. Put on one zero, their energies agreed within 0.13 meV per atom in nine of ten, but about one magnetic run in fifty ended in another state."}, "notes": ["The moments are spins alone, and a site's is that within a sphere whose radius is about 0.4 of its atom's shortest bond. That holds only a third to three quarters of a 4d or 5d ion's spin.", "A label such as F2 counts that element's sites, in the structure's order.", "The values with spin–orbit coupling rest on a further run, with no atom moved and the spins started along c. All the others leave it out.", "The magnetic orders were compared without spin–orbit coupling, which is strong on Ru, and can change which is lowest."], "caution": "Some of these results are doubtful; see the notes after them.", "values": {"magnetic_order": "antiferromagnetic", "kind_of_order_is_decided_in_this_method": true, "net_moment_μB_per_formula_unit": 0.0, "site_moments_μB": {"Ru": [1.12, -1.12], "F2": [0.03, -0.03], "F1": [0.11, -0.11]}, "with_spin_orbit": {"sizes_of_spin_moments_μB": {"Ru": 1.11}}, "without_it_on_the_same_k_points": {"sizes_of_spin_moments_μB": {"Ru": 1.12}}, "list_of_orders": [{"order": "the ground state's order (spins opposed in half of the Ru–Ru pairs at 6.31 Å, all at 6.49 Å and half at 6.59 Å)", "energy_meV_per_magnetic_atom": -10.2}, {"order": "spins opposed in none of the Ru–Ru pairs at 6.31 Å, all at 6.49 Å and all at 6.59 Å", "energy_meV_per_magnetic_atom": -9.6}, {"order": "spins opposed in all of the Ru–Ru pairs at 6.31 Å, none at 6.49 Å and none at 6.59 Å", "energy_meV_per_magnetic_atom": -9.2}, {"order": "spins opposed in none of the Ru–Ru pairs at 6.31 Å, none at 6.49 Å and all at 6.59 Å", "energy_meV_per_magnetic_atom": -8.2}, {"order": "parallel spins", "energy_meV_per_magnetic_atom": 0}]}, "structure": {"cell": {"a": 6.309, "b": 6.494, "c": 6.591, "alpha": 92.61, "beta": 115.16, "gamma": 113.99}, "sites": [["Tl", "2i", 0.4924, 0.2811, 0.7281], ["Ru", "1a", 0, 0, 0], ["Br", "2i", 0.0732, 0.7519, 0.7629], ["F", "2i", 0.2533, 0.9807, 0.2757], ["F", "2i", 0.2818, 0.2808, 0.0015]], "relaxed_in": "r²SCAN", "starting_structure": "a calculated one from the Alexandria database"}, "ground_state": {"method": "r²SCAN", "program": "dft", "energy_above_hull_meV_per_atom": 0}, "notes_on_the_results": {"notes": ["By their coarse meshes of k-points, the list's energies can be several meV off.", "The crystal's relaxation began in space group I4/mmm with 9 atoms in the primitive cell, and didn't keep that symmetry.", "Spins are opposed in half of the Ru–Ru pairs at 6.31 Å and in all at 6.49 Å. With its spins parallel, the net moment is 2.00 μB per formula unit, which counts the spin outside the spheres too.", "This is the lowest state found from 21 collinear starts. The list's distances and energies, per Ru, are from rougher runs with fewer k-points, on one structure close to the final one. With the two compared states relaxed and with the full k-points, this state lies 9.5 meV per Ru below parallel spins. The list leaves out further states, from +1.6 up.", "The starting structure's symmetry leaves electrons in a partly filled degenerate level, which this order's lower symmetry splits. Parallel spins weren't found with the same distortion, so the small difference between the two may hold more than a coupling of the spins.", "The ground state's band edges weren't searched for again with spin–orbit coupling, so its gap with that may be too wide.", "Without a U, the gap in r²SCAN of a compound with moments on an open d shell can be several times too narrow."]}}